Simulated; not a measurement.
{"formula": "Co5RhAl6", "space_group": "Cmmm", "property": "electric field gradients and quadrupole couplings", "method": {"name": "r²SCAN", "program": "dft", "known_error": "In our tests on 74 crystals, none a known magnet or with a U, 83 quadrupole couplings lay typically 10% from the measured ones, but small ones can be far off, and in four salts with nearly degenerate d orbitals Fe's Mössbauer splittings were mostly 1.6 to 3 times too large."}, "notes": ["The gradients are for atoms at rest. Vzz is the tensor's principal value of largest size. A coupling is the size of eQVzz/h, for the isotope's tabulated quadrupole moment Q (Stone, IAEA, INDC(NDS)-0833, 2021). A site's number counts its element's sites in the structure's order.", "The gradients are those of the magnetic state, whose order, uneven filling of the orbitals or slight distortion can give a site a gradient or an asymmetry that the structure's symmetry forbids. Where it makes a site's atoms differ, the largest is given. An NQR line leaves out the hyperfine field of that order, which would split it.", "The remaining notes are on the crystal's structure and ground state.", "r²SCAN puts the magnetic metals Cr, Fe and Co too low in energy beside many of their compounds, so one that has been made can seem unstable, most of all where that element is among its competing phases.", "r²SCAN can give a metal moments that are too large, or that the real one lacks, and can choose the wrong order."], "caution": "Some of these results are doubtful; see the notes after them.", "structure": {"cell": {"a": 4.064, "b": 12.198, "c": 5.69}, "sites": [["Co", "2a", 0, 0, 0], ["Co", "4i", 0, 0.3334, 0], ["Co", "4j", 0, 0.3329, 0.5], ["Rh", "2d", 0, 0, 0.5], ["Al", "4l", 0, 0.5, 0.2425], ["Al", "8n", 0, 0.1693, 0.2467]], "relaxed_in": "r²SCAN", "starting_structure": "a calculated one from the Alexandria database"}, "values": {"sites": {"Co1": {"Vzz_1e21_V_per_m2": -1.66, "asymmetry": 0.27, "isotope": "59Co", "quadrupole_coupling_size_MHz": 16.8, "highest_NQR_line_MHz": 3.58}, "Co2": {"Vzz_1e21_V_per_m2": 1.13, "asymmetry": 0.13, "isotope": "59Co", "quadrupole_coupling_size_MHz": 11.4, "highest_NQR_line_MHz": 2.44}, "Co3": {"Vzz_1e21_V_per_m2": -1.03, "asymmetry": 0.43, "isotope": "59Co", "quadrupole_coupling_size_MHz": 10.4, "highest_NQR_line_MHz": 2.2}, "Rh": {"Vzz_1e21_V_per_m2": 2.23, "asymmetry": 0.07}, "Al1": {"Vzz_1e21_V_per_m2": 0.32, "asymmetry": 0.99, "isotope": "27Al", "quadrupole_coupling_size_MHz": 1.12, "highest_NQR_line_MHz": 0.298}, "Al2": {"Vzz_1e21_V_per_m2": -0.27, "asymmetry": 0.47, "Vzz_axis": "at 16° to its shortest bond (to Co)", "isotope": "27Al", "quadrupole_coupling_size_MHz": 0.972, "highest_NQR_line_MHz": 0.281}}}, "ground_state": {"method": "r²SCAN", "program": "dft", "energy_above_hull_meV_per_atom": 13, "magnetic_order": "antiferromagnetic", "kind_of_order_is_decided_in_this_method": false}, "notes_on_the_results": {"notes": ["By Löwdin's projections, Al1's p orbital along the axis of Vzz holds 0.79 electrons, and the two across it 0.79 each on average; Al2's p orbital along the axis of Vzz holds 0.80 electrons, and the two across it 0.80 each on average. These counts move charge from anions to cations, so they compare only between sites with like neighbours, and to about 0.03 electron. In our tests an imbalance of under 0.2 electron followed the gradient poorly.", "At Co1, Co2, Co3 and Rh, a coarser mesh of k-points may change the gradient by up to a quarter, or by 0.04 × 10²¹ V/m² where it is small.", "Where the asymmetry is near 1, Vzz's sign and axis say little.", "The remaining notes are on the crystal's structure and ground state.", "The magnetic order is undecided, since the lowest states are too close to rank with confidence.", "In its magnetic order, a distortion strains the crystal by up to 1.2%, which is averaged out in the structure that is given."]}, "run_times": {"this_property": ["r²SCAN single point with electric field gradients, 2 runs (24 atoms, spin-polarised): 88 s (288 k-points) and 1.8 min (640 k-points) on 16 vCPUs (AMD EPYC).", "r²SCAN single point (24 atoms, 288 k-points, spin-polarised): 1.9 min on 16 vCPUs (AMD EPYC).", "Together these used 83 vCPU-minutes."]}}